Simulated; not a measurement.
{"formula": "RbAg2NbBr8", "space_group": "P-1", "property": "relaxed structure and formation energy", "method": {"name": "r²SCAN+rVV10", "program": "dft"}, "notes": ["A learned potential took the relaxation's first steps, and DFT finished it. No distortion of lower symmetry was looked for, except any that an order of spins or orbitals brings, so the crystal may be unstable against one.", "The hull is built from a list of measured and predicted phases of these elements, in the same method. Most of those were relaxed by a learned potential and then loosely by DFT, which in a few left the potential's cell as it was.", "In our tests the cohesive energies of 22 transition metals missed by 0.4 eV per atom on average, and a compound carries its elements' errors in proportion.", "A label such as Br1 counts that element's sites, in the structure's order.", "Our list of phases has no other structure of this formula, so none was compared.", "r²SCAN+rVV10 puts Cu's and Ag's filled d levels too high, so such a compound's gap is typically 1 to 2 eV too narrow, and can close."], "caution": "Some of these results are doubtful; see the notes after them.", "values": {"formation_energy_eV_per_atom": -0.932, "energy_above_hull_meV_per_atom": 75, "cohesive_energy_eV_per_atom": 3.08, "band_gap_eV": 0.25, "gap_is_direct": true, "least_direct_gap_eV": 0.25, "density_g_per_cm3": 4.53, "volume_Å3_per_atom": 31.54, "magnetic_order": "none", "dimensions_of_bonding": 3, "is_polar": false, "nearest_neighbours_Å": {"Nb–Br": 2.51, "Ag–Br": 2.62, "Rb–Br": 3.42}, "neighbours": {"Rb": "8 Br at 3.42 to 3.93 Å [2 more Br at 4.43 Å]", "Ag": "4 Br (1 at 2.62, 2 at 2.69 and 1 at 2.84 Å) [AgBr₄, with angles of 93 to 149°]", "Nb": "6 Br (2 at 2.51, 2 at 2.53 and 2 at 2.57 Å) [NbBr₆ octahedron]", "Br1": "1 Nb at 2.57 Å, 1 Ag at 2.84 Å (Nb–Br–Ag 110°) and 1 Rb at 3.53 Å", "Br2": "1 Nb at 2.51 Å and 1 Rb at 3.42 Å", "Br3": "1 Nb at 2.53 Å and 1 Ag at 2.69 Å (Nb–Br–Ag 102°)", "Br4": "2 Ag at 2.62 and 2.69 Å (80° apart) and 2 Rb at 3.43 and 3.93 Å"}, "shortest_distances_of_other_pairs_Å": {"Ag–Ag": 3.41}, "lowest_mixture_of_other_formulas": [{"formula": "RbNbBr6", "space_group": "C2/c", "share_of_atoms": 0.667, "formation_energy_eV_per_atom": -1.293, "structure_is_by_analogy": true}, {"formula": "AgBr", "space_group": "Fm-3m", "share_of_atoms": 0.333, "formation_energy_eV_per_atom": -0.436, "structure_is_from": "the Materials Project"}], "energy_above_that_mixture_meV_per_atom": 75}, "structure": {"cell": {"a": 6.522, "b": 7.063, "c": 8.836, "alpha": 70.86, "beta": 81.33, "gamma": 82.2}, "sites": [["Rb", "1a", 0, 0, 0], ["Ag", "2i", 0.4746, 0.4988, 0.8113], ["Nb", "1g", 0, 0.5, 0.5], ["Br", "2i", 0.0451, 0.513, 0.7806], ["Br", "2i", 0.1568, 0.8292, 0.3773], ["Br", "2i", 0.3539, 0.3048, 0.4865], ["Br", "2i", 0.5018, 0.8046, 0.9228]], "relaxed_in": "r²SCAN+rVV10", "before_relaxation": {"source": "a calculated one from the Alexandria database", "space_group": "P-1", "cell": {"a": 6.696, "b": 7.918, "c": 9.276, "alpha": 69.51, "beta": 83, "gamma": 86.44}, "sites": [["Rb", "1a", 0, 0, 0], ["Ag", "2i", 0.4791, 0.5247, 0.833], ["Nb", "1g", 0, 0.5, 0.5], ["Br", "2i", 0.0819, 0.4807, 0.7708], ["Br", "2i", 0.1657, 0.803, 0.3829], ["Br", "2i", 0.334, 0.3391, 0.459], ["Br", "2i", 0.4766, 0.7952, 0.946]]}}, "notes_on_the_results": {"notes": ["With a gap as narrow as this crystal's, r²SCAN+rVV10 can put the wrong valley lowest, as it does in Ge.", "Through its 4 Br, Ag shares an edge with 1 Ag, and corners with 2 Nb. Through its 6 Br, Nb shares corners with 4 Ag. That count leaves out Rb.", "The formation energy is relative to bcc Rb, fcc Ag, bcc Nb and solid Br₂.", "No lower state came from starting with parallel or opposed spins.", "The band gap is direct, at the zone-boundary point k = (0.5, 0, 0.5). Here k is in the reciprocal axes of the conventional cell."], "on_the_method": {"known_error": "On compounds with a large volume per atom in our tests, it missed measured formation enthalpies by 0.06 eV per atom and volumes by 1.7% on average. Its competing phases and elements may have used any of our builds. Put on one zero, their energies agreed within 0.13 meV per atom in nine of ten, but about one magnetic run in fifty ended in another state."}}, "run_times": {"relaxation_and_ground_state": ["The learned potential PET-MAD, first guess at the structure, which DFT may not use (12 atoms): 15 s on 4 vCPUs (AMD EPYC).", "r²SCAN+rVV10 single point, 17 runs: from 3 s (12 atoms, 48 k-points, light settings) to 21 s (24 atoms, 18 k-points, spin-polarised, light settings) on 16 vCPUs, summing to 2.8 min.", "r²SCAN+rVV10 single point, 2 runs (12 atoms, 36 k-points, light settings): 7 to 12 s each on 4 vCPUs (Intel Xeon).", "r²SCAN+rVV10 relaxation, 2 runs (12 atoms): 9 s (60 k-points, 2 steps) and 23 s (48 k-points, 11 steps) on 16 vCPUs (Intel Xeon).", "r²SCAN+rVV10 single point with band energies, 2 runs (12 atoms, 72 k-points): 5 s (bands at 24 k-points) and 13 s (bands at 195 k-points) on 16 vCPUs.", "Together these used 61 vCPU-minutes."]}}